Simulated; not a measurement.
{"formula": "Nb4Pt5Sn5", "space_group": "I-4", "property": "relaxed structure and formation energy", "method": {"name": "r²SCAN", "program": "dft", "known_error": "On alloys and other crystals with few anions or none in our tests, it missed measured formation enthalpies by 0.05 eV per atom and volumes by 1.5% on average. Its competing phases and elements may have used any of our builds. Put on one zero, their energies agreed within 0.13 meV per atom in nine of ten, but about one magnetic run in fifty ended in another state."}, "notes": ["A learned potential took the relaxation's first steps, and DFT finished it. No distortion of lower symmetry was looked for, except any that an order of spins or orbitals brings, so the crystal may be unstable against one.", "The values with spin–orbit coupling rest on a further run, with no atom moved. All the others leave it out.", "The hull is built from a list of measured and predicted phases of these elements, in the same method. Most of those were relaxed by a learned potential and then loosely by DFT, which in a few left the potential's cell as it was.", "In our tests the cohesive energies of 22 transition metals missed by 0.4 eV per atom on average, and a compound carries its elements' errors in proportion.", "A label such as Pt1 counts that element's sites, in the structure's order.", "The formation energy is relative to bcc Nb, fcc Pt and grey Sn.", "Our list of phases has no other structure of this formula, so none was compared.", "In an intermetallic compound, boride, carbide or silicide of a transition metal, the gap in r²SCAN can be too wide as well as too narrow."], "values": {"formation_energy_eV_per_atom": -0.611, "energy_above_hull_meV_per_atom": 0, "cohesive_energy_eV_per_atom": 5.64, "band_gap_eV": 0.95, "gap_is_direct": false, "least_direct_gap_eV": 1.29, "density_g_per_cm3": 10.68, "volume_Å3_per_atom": 21.55, "magnetic_order": "none", "formation_energy_with_spin_orbit_eV_per_atom": -0.606, "band_gap_with_spin_orbit_eV": 0.95, "least_direct_gap_with_spin_orbit_eV": 1.23, "dimensions_of_bonding": 3, "is_polar": false, "nearest_neighbours_Å": {"Nb–Pt": 2.6, "Pt–Sn": 2.67}, "neighbours": {"Nb": "4 Pt at 2.60 to 2.70 Å and 6 Sn at 3.06 to 3.32 Å", "Pt1": "4 Nb at 2.70 Å and 4 Sn at 2.77 Å", "Pt2": "3 Nb (1 at 2.60, 1 at 2.63 and 1 at 2.66 Å) and 4 Sn at 2.67 to 2.75 Å", "Sn1": "4 Pt at 2.75 Å and 4 Nb at 3.11 Å", "Sn2": "4 Pt at 2.67 to 2.77 Å and 5 Nb at 3.06 to 3.32 Å"}, "lowest_mixture_of_other_formulas": [{"formula": "Pt2Sn3", "space_group": "P6_3/mmc", "share_of_atoms": 0.519, "formation_energy_eV_per_atom": -0.511, "structure_is_from": "the Materials Project"}, {"formula": "NbPt", "space_group": "P4/mmm", "share_of_atoms": 0.299, "formation_energy_eV_per_atom": -0.71, "structure_is_by_analogy": true}, {"formula": "Nb3Sn", "space_group": "Pm-3n", "share_of_atoms": 0.182, "formation_energy_eV_per_atom": -0.226, "structure_is_from": "the Materials Project"}], "energy_above_that_mixture_meV_per_atom": -92}, "structure": {"cell": {"a": 9.83, "c": 6.246}, "sites": [["Nb", "8g", 0.0985, 0.199, 0.2532], ["Pt", "2a", 0, 0, 0], ["Pt", "8g", 0.108, 0.7147, 0.4749], ["Sn", "2c", 0, 0.5, 0.25], ["Sn", "8g", 0.0873, 0.2204, 0.7589]], "relaxed_in": "r²SCAN", "before_relaxation": {"source": "a calculated one from the Open Quantum Materials Database", "space_group": "I-4", "cell": {"a": 9.895, "c": 6.275}, "sites": [["Nb", "8g", 0.0989, 0.1988, 0.2533], ["Pt", "2a", 0, 0, 0], ["Pt", "8g", 0.1079, 0.7151, 0.4746], ["Sn", "2c", 0, 0.5, 0.25], ["Sn", "8g", 0.0869, 0.2201, 0.7601]]}}, "notes_on_the_results": {"notes": ["The relaxed crystal is itself among the listed phases, one from OQMD.", "No moments survive from a start with parallel spins.", "The band gap is indirect, from the zone-boundary point k = (0.5, 0, 0.5) to the zone-boundary point k = (0.5, 0.5, 0). The least direct gap lies at a point near k = (0.5, 0.4, 0). Here k is in the reciprocal axes of the conventional cell."]}, "run_times": {"relaxation_and_ground_state": ["The learned potential PET-MAD, first guess at the structure, which DFT may not use (14 atoms): 11 s on 4 vCPUs (AMD EPYC).", "r²SCAN single point, 3 runs (14 atoms): from 14 s (45 k-points) to 30 s (160 k-points) on 4 vCPUs (AMD EPYC), summing to 68 s.", "r²SCAN relaxation (14 atoms, 81 k-points, 5 steps): 8 s on 16 vCPUs (AMD EPYC).", "r²SCAN single point with band energies (14 atoms, 96 k-points, bands at 62 k-points): 17 s on 16 vCPUs (AMD EPYC).", "r²SCAN single point with band energies, 2 runs (14 atoms, 96 k-points): 24 s (bands at 10 k-points) and 34 s (bands at 19 k-points) on 4 vCPUs (AMD EPYC).", "r²SCAN+SOC single point with band energies (14 atoms, 45 k-points, bands at 10 k-points): 18 s on 16 vCPUs (AMD EPYC).", "Together these used 21 vCPU-minutes."]}}